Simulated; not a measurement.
{"formula": "AuAsP2O8", "space_group": "C2/m", "property": "electric field gradients and quadrupole couplings", "method": {"name": "r²SCAN", "program": "dft", "known_error": "These runs use's own PAW data, which differ from the ground state's."}, "notes": ["The gradients are for atoms at rest. Vzz is the tensor's principal value of largest size. A coupling is the size of eQVzz/h, for the isotope's tabulated quadrupole moment Q (Stone, IAEA, INDC(NDS)-0833, 2021). A site's number counts its element's sites in the structure's order.", "Spin–orbit coupling is left out, which can move the gradients at and beside Au. In our tests it moved some heavy elements' by next to nothing, and Bi's in Bi₂Se₃ by over half.", "The remaining notes are on the crystal's structure and ground state.", "In our tests on compounds of Rh, Ir, Pd, Pt or Au with oxygen or a halogen, the gap in r²SCAN was typically 30 to 50% narrower than HSE06's, which may itself be too wide.", "With spin–orbit coupling a gap in r²SCAN is usually too narrow, so it needn't be nearer the real one than the gap without."], "structure": {"cell": {"a": 7.888, "b": 5.004, "c": 8.444, "beta": 99.98}, "sites": [["Au", "2a", 0, 0, 0], ["As", "2c", 0, 0, 0.5], ["P", "4i", 0.3206, 0, 0.3192], ["O", "4i", 0.2163, 0, 0.4584], ["O", "4i", 0.2267, 0, 0.1517], ["O", "8j", 0.0585, 0.2512, 0.6552]], "relaxed_in": "r²SCAN", "starting_structure": "a calculated one from the Alexandria database"}, "values": {"sites": {"Au": {"Vzz_1e21_V_per_m2": -27.6, "asymmetry": 0.1, "Vzz_axis": "towards a neighbouring O", "isotope": "197Au", "quadrupole_coupling_size_MHz": 364, "highest_NQR_line_MHz": 183}, "As": {"Vzz_1e21_V_per_m2": -2.58, "asymmetry": 0.39, "isotope": "75As", "quadrupole_coupling_size_MHz": 19.4, "highest_NQR_line_MHz": 9.94}, "P": {"Vzz_1e21_V_per_m2": -4.18, "asymmetry": 0.34}, "O1": {"Vzz_1e21_V_per_m2": 15.0, "asymmetry": 0.4, "isotope": "17O", "quadrupole_coupling_size_MHz": 9.29, "highest_NQR_line_MHz": 2.71}, "O2": {"Vzz_1e21_V_per_m2": 11.7, "asymmetry": 0.31, "isotope": "17O", "quadrupole_coupling_size_MHz": 7.22, "highest_NQR_line_MHz": 2.13}, "O3": {"Vzz_1e21_V_per_m2": 14.6, "asymmetry": 0.43, "isotope": "17O", "quadrupole_coupling_size_MHz": 9.05, "highest_NQR_line_MHz": 2.62}}}, "ground_state": {"method": "r²SCAN", "program": "dft", "energy_above_hull_meV_per_atom": 49, "magnetic_order": "none"}, "notes_on_the_results": {"notes": ["By Löwdin's projections in the DFT code, Au's d orbitals hold 9.61 electrons, and dxy + dx²−y² − (dxz + dyz)/2 − dz² is +0.37, with z along the axis of Vzz. These counts move charge from anions to cations, so they compare only between sites with like neighbours, and to about 0.03 electron. A positive imbalance makes Vzz more positive, but uneven p orbitals, which aren't counted, often outweigh it.", "The gradient at Au is less sure than the known error says. Those of linear gold(I) were 11 to 38% too small, and those of square-planar gold(III) up to 1.9 mm/s off, most of all where the measured one is near zero."]}, "run_times": {"this_property": ["r²SCAN single point with electric field gradients (12 atoms, 256 k-points): 17 s on 4 vCPUs (Intel Xeon).", "r²SCAN single point (12 atoms, 256 k-points): 22 s on 4 vCPUs (AMD EPYC).", "Together these used 2.6 vCPU-minutes."]}}